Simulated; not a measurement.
{"material": "PtGe on diamond(111)", "family": "contacts to diamond", "design": {"semiconductor": "diamond", "face": "(111)", "contact": "PtGe", "termination": null}, "name": "PtGe on diamond(111)", "semiconductor": "diamond", "semiconductor_face": "(111)", "contact": "PtGe", "contact_structure": "MnP type", "contact_space_group": "Pnma", "spin": "none, so any magnetic order is left out", "terminating_element": null, "segregated_element": null, "method": "Periodic cells of alternating semiconductor and contact, each with two interfaces and its own orientation of the contact, which takes the strain. The learned potential PET-MAD chose each cell's endings and arrangement. Our DFT code then relaxed all but the semiconductor's middle in r²SCAN (PAW, 480 eV). A barrier joins r²SCAN's Fermi level to the bulk's HSE06 band edges through the electrostatic potential in that middle, with spin–orbit coupling in the valence edge. It and the interface energy are means of the cell's two interfaces. The interface energy is against the bulk semiconductor and the strained contact, whose strain energy is the learned potential's, at the chemical potentials given, which are in the middle of any range that is left free, and against the pure element for any added atoms. That with no reservoir has each cell at the potentials that favour it least, of those that the two crystals allow. A relaxation has settled once its forces are under 0.12 eV/Å and the next step promises under 0.03 eV, or once they are under 0.35 eV/Å and two steps have gained under 0.03 eV.", "check_against_measurements": {"summary": "This method failed its comparison with measurements on such contacts. Against published hole barriers of 38 contacts on bare or terminated diamond, it was 0.62 eV off (root mean square), and 0.31 eV too high on average. The difference between two contacts or terminations was 0.66 eV off, which ties with the 0.67 eV of predicting none. Compounds and interface energies are unchecked. That comparison came before terminated faces were made to keep their order, and a rerun of most of those cases was no better. The calculated gap is 5.30 eV, against a measured 5.47 (as quoted by Baumann and Nemanich, Journal of Applied Physics 83, 2072, 1998). So these values are this method's, and aren't known to be a real contact's.", "properties": {}}, "notes": ["with one cell, the barrier is that of the arrangement found, and another search could give a different one", "every interface is clean and at 0 K; the search lets the outer 3 to 4 Å of each crystal mix, which for a reactive metal can take up most or all of the contact, as that may be only 11 Å thick", "the search is short and can miss the lowest arrangement, and the barriers have no image lowering or band bending", "the k-mesh is shifted to leave out the zone's centre, so states at a band's very edge aren't sampled; a negative barrier means that the Fermi level lies in the band, and its size is rough", "VASP supplied the band edges' small steps from the k-mesh to the true extrema, and the spin–orbit shift"], "electron_barrier_eV": 4.51, "hole_barrier_eV": 0.78, "hse06_band_gap_eV": 5.3, "interface_energy_J_per_m2": 3.99, "interface_energy_with_no_reservoir_J_per_m2": 4.29, "values_are": "means over the cells", "cells_without_a_result": 0, "barrier_standard_error_eV": 0.14, "barrier_standard_error_is": "from the 0.14 eV by which such a contact's cells usually scatter", "chemical_potentials_against_the_elements_eV": {"C": 0.0, "Pt": -0.47, "Ge": -0.47}, "cells": [{"contact_face": "(100)", "contact_strains_percent": [6.8, 1.7], "area_angstrom2": 49.4, "formula": "C180Ge24Pt28", "electron_barrier_eV": 4.51, "hole_barrier_eV": 0.78, "interface_energy_J_per_m2": 3.99, "k_mesh": [4, 4, 1], "largest_force_eV_per_angstrom": 0.299, "relaxation_settled": true, "thickest_mixed_layer_angstrom": 0.0, "contact_atoms": 52, "contact_atoms_over_3.6_angstrom_from_the_semiconductors": 38, "structure_from_the_learned_potential": {"lattice_angstrom": [[7.553, 0.0, 0.0], [-3.777, 6.541, 0.0], [-1.942, 1.798, 39.203]], "species": ["Pt", "Pt", "Pt", "Pt", "Ge", "Ge", "Ge", "Pt", "Ge", "Pt", "Pt", "Pt", "C", "C", "C", "C", "C", "C", "C", "C", "C", "C", "C", "C", "C", "C", "C", "C", "C", "C", "C", "C", "C", "C", "C", "C", "C", "C", "C", "C", "C", "C", "C", "C", "C", "C", "C", "C", "C", "C", "C", "C", "C", "C", "C", "C", "C", "C", "C", "C", "C", "C", "C", "C", "C", "C", "C", "C", "C", "C", "C", "C", "C", "C", "C", "C", "C", "C", "C", "C", "C", "C", "C", "C", "C", "C", "C", "C", "C", "C", "C", "C", "C", "C", "C", "C", "C", "C", "C", "C", "C", "C", "C", "C", "C", "C", "C", "C", "C", "C", "C", "C", "C", "C", "C", "C", "C", "C", "C", "C", "C", "C", "C", "C", "C", "C", "C", "C", "C", "C", "C", "C", "C", "C", "C", "C", "C", "C", "C", "C", "C", "C", "C", "C", "C", "C", "C", "C", "C", "C", "C", "C", "C", "C", "C", "C", "C", "C", "C", "C", "C", "C", "C", "C", "C", "C", "C", "C", "C", "C", "C", "C", "C", "C", "C", "C", "C", "C", "C", "C", "C", "C", "C", "C", "C", "C", "C", "C", "C", "C", "C", "C", "Pt", "Pt", "Pt", "Ge", "Pt", "Ge", "Ge", "Ge", "Pt", "Pt", "Pt", "Pt", "Ge", "Ge", "Ge", "Ge", "Pt", "Pt", "Pt", "Pt", "Ge", "Ge", "Ge", "Ge", "Pt", "Pt", "Pt", "Pt", "Ge", "Ge", "Ge", "Ge", "Pt", "Pt", "Pt", "Pt", "Ge", "Ge", "Ge", "Ge"], "cartesian_positions_angstrom": [[-0.011, 4.347, -15.324], [3.803, 4.296, -15.141], [1.961, 1.097, -15.129], [5.613, 1.119, -15.146], [0.005, 2.18, -13.82], [-1.858, 5.432, -13.767], [1.88, 5.439, -13.807], [0.02, 4.336, -12.689], [3.775, 2.175, -12.571], [1.658, 0.961, -12.382], [5.888, 0.959, -12.391], [3.773, 4.616, -12.387], [0.001, 4.362, -10.624], [1.275, 2.125, -10.513], [5.07, 0.043, -10.511], [2.57, 4.369, -10.516], [2.485, 0.043, -10.509], [6.276, 2.124, -10.521], [4.984, 4.368, -10.513], [3.772, 2.176, -10.498], [3.775, 6.542, -10.379], [1.273, 5.096, -10.129], [-0.003, 2.892, -10.131], [-1.271, 5.095, -10.133], [2.526, 2.9, -10.053], [3.777, 0.737, -10.057], [5.024, 2.895, -10.063], [6.295, 0.724, -9.946], [1.258, 0.723, -9.943], [3.777, 5.09, -9.946], [1.268, 5.092, -8.492], [0.002, 2.9, -8.494], [-1.264, 5.091, -8.499], [2.518, 2.908, -8.461], [3.778, 0.732, -8.467], [5.033, 2.908, -8.469], [6.299, 0.724, -8.414], [1.254, 0.724, -8.409], [3.777, 5.091, -8.41], [1.257, 3.633, -7.986], [-0.003, 5.814, -7.992], [-1.258, 3.636, -7.992], [3.778, 3.63, -7.945], [5.036, 1.456, -7.95], [2.52, 1.454, -7.944], [-2.51, 5.808, -7.935], [-0.002, 1.458, -7.929], [2.516, 5.814, -7.927], [1.256, 3.636, -6.426], [0.002, 5.811, -6.426], [-1.254, 3.636, -6.427], [3.78, 3.63, -6.402], [5.038, 1.457, -6.405], [2.524, 1.458, -6.402], [-2.51, 5.81, -6.403], [0.002, 1.464, -6.397], [2.512, 5.811, -6.395], [0.001, 4.361, -5.913], [5.042, 4.358, -5.898], [2.515, 4.356, -5.9], [-1.257, 2.188, -5.898], [1.264, 2.186, -5.896], [1.255, 6.542, -5.899], [2.522, 0.0, -5.904], [7.556, 0.0, -5.888], [3.781, 2.179, -5.894], [-0.002, 4.362, -4.368], [-2.515, 4.357, -4.358], [2.517, 4.36, -4.362], [-1.261, 2.187, -4.359], [5.032, -0.002, -4.361], [1.26, 2.183, -4.357], [2.521, -0.001, -4.366], [3.775, 2.18, -4.361], [0.0, 0.0, -4.35], [5.03, 2.905, -3.85], [3.778, 5.084, -3.851], [6.29, 0.73, -3.855], [0.001, 2.91, -3.851], [-1.258, 5.09, -3.853], [1.264, 0.726, -3.853], [2.521, 2.908, -3.85], [1.258, 5.087, -3.852], [3.776, 0.727, -3.855], [5.036, 2.907, -2.313], [3.777, 5.088, -2.313], [6.294, 0.727, -2.313], [0.0, 2.907, -2.313], [-1.259, 5.088, -2.313], [1.259, 0.727, -2.313], [2.518, 2.907, -2.313], [1.259, 5.088, -2.313], [3.777, 0.727, -2.313], [-1.259, 3.634, -1.799], [-2.518, 5.814, -1.799], [0.0, 1.454, -1.799], [1.259, 3.634, -1.799], [0.0, 5.814, -1.799], [2.518, 1.454, -1.799], [3.777, 3.634, -1.799], [2.518, 5.814, -1.799], [5.036, 1.454, -1.799], [-1.259, 3.634, -0.257], [-2.518, 5.814, -0.257], [0.0, 1.454, -0.257], [1.259, 3.634, -0.257], [0.0, 5.814, -0.257], [2.518, 1.454, -0.257], [3.777, 3.634, -0.257], [2.518, 5.814, -0.257], [5.036, 1.454, -0.257], [0.0, 4.361, 0.257], [-1.259, 6.541, 0.257], [1.259, 2.18, 0.257], [2.518, 4.361, 0.257], [1.259, 6.541, 0.257], [3.777, 2.18, 0.257], [5.036, 4.361, 0.257], [0.0, 0.0, 0.257], [-1.259, 2.18, 0.257], [0.0, 4.361, 1.799], [-1.259, 6.541, 1.799], [1.259, 2.18, 1.799], [2.518, 4.361, 1.799], [1.259, 6.541, 1.799], [3.777, 2.18, 1.799], [5.036, 4.361, 1.799], [0.0, 0.0, 1.799], [-1.259, 2.18, 1.799], [1.259, 5.088, 2.313], [3.777, 0.727, 2.313], [2.518, 2.907, 2.313], [3.777, 5.088, 2.313], [6.294, 0.727, 2.313], [5.036, 2.907, 2.313], [-1.259, 5.088, 2.313], [1.259, 0.727, 2.313], [0.0, 2.907, 2.313], [1.257, 5.089, 3.852], [3.781, 0.733, 3.851], [2.512, 2.918, 3.853], [3.775, 5.093, 3.848], [6.296, 0.73, 3.854], [5.038, 2.914, 3.852], [-1.261, 5.089, 3.851], [1.252, 0.726, 3.855], [-0.002, 2.912, 3.855], [2.509, 1.462, 4.352], [-2.52, 5.812, 4.364], [5.044, 1.464, 4.36], [-0.003, 5.811, 4.36], [2.518, 5.815, 4.364], [3.777, 3.642, 4.364], [-0.002, 1.463, 4.381], [1.252, 3.638, 4.38], [-1.256, 3.64, 4.381], [2.504, 1.456, 5.89], [5.036, 1.46, 5.891], [-2.521, 5.815, 5.902], [0.001, 5.815, 5.897], [2.519, 5.814, 5.905], [3.776, 3.635, 5.905], [-0.005, 1.463, 5.945], [1.252, 3.636, 5.938], [-1.261, 3.631, 5.947], [5.036, 0.006, 6.374], [2.517, 0.003, 6.374], [3.77, 2.176, 6.372], [5.03, 4.364, 6.428], [-0.0, 0.004, 6.431], [2.516, 4.359, 6.428], [-1.271, 2.177, 6.458], [1.261, 2.184, 6.459], [-0.001, 4.37, 6.455], [1.257, 6.54, 7.908], [2.518, -0.003, 7.908], [3.78, 2.173, 7.908], [5.025, 4.368, 8.018], [3.773, 6.532, 8.021], [2.529, 4.362, 8.02], [6.282, 2.168, 8.082], [1.277, 2.17, 8.092], [-0.001, 4.376, 8.09], [3.777, 0.721, 8.341], [3.775, 5.087, 8.454], [6.255, 0.689, 8.481], [-1.274, 5.134, 8.482], [1.294, 0.685, 8.48], [2.576, 2.893, 8.478], [1.276, 5.135, 8.476], [4.988, 2.895, 8.475], [-0.001, 2.903, 8.575], [-1.671, 6.304, 10.347], [3.789, 2.653, 10.363], [1.674, 6.313, 10.366], [3.774, 5.084, 10.526], [-0.069, 2.86, 10.645], [-0.013, 5.042, 11.707], [1.851, 1.821, 11.717], [5.636, 1.793, 11.849], [3.695, 2.936, 13.123], [-1.95, 6.133, 13.09], [1.877, 6.079, 13.127], [0.003, 2.906, 13.28], [-0.037, 0.677, 14.448], [-1.946, 3.985, 14.449], [1.87, 3.981, 14.599], [3.74, 0.7, 14.307], [-0.097, 2.854, 15.936], [-1.886, 6.178, 15.813], [3.787, 2.815, 15.855], [1.813, 6.229, 15.858], [1.847, 1.796, 17.205], [-0.038, 5.06, 17.215], [3.737, 5.063, 17.108], [5.624, 1.791, 17.369], [0.013, 2.909, 18.633], [-1.958, 6.142, 18.529], [3.685, 2.941, 18.588], [1.877, 6.082, 18.592], [-0.039, 0.698, 19.943], [-1.93, 3.976, 19.922], [1.849, 3.972, 20.103], [3.737, 0.702, 19.852], [-0.11, 2.854, 21.348], [-1.901, 6.161, 21.224], [3.798, 2.828, 21.323], [1.82, 6.228, 21.327], [1.846, 1.81, 22.664], [-0.02, 5.048, 22.705], [3.71, 5.048, 22.632], [5.621, 1.79, 22.896]]}, "structure_relaxed_in_r2scan": {"lattice_angstrom": [[7.553, 0.0, 0.0], [-3.777, 6.541, 0.0], [-1.843, 1.681, 39.321]], "species": ["Pt", "Pt", "Pt", "Pt", "Ge", "Ge", "Ge", "Pt", "Ge", "Pt", "Pt", "Pt", "C", "C", "C", "C", "C", "C", "C", "C", "C", "C", "C", "C", "C", "C", "C", "C", "C", "C", "C", "C", "C", "C", "C", "C", "C", "C", "C", "C", "C", "C", "C", "C", "C", "C", "C", "C", "C", "C", "C", "C", "C", "C", "C", "C", "C", "C", "C", "C", "C", "C", "C", "C", "C", "C", "C", "C", "C", "C", "C", "C", "C", "C", "C", "C", "C", "C", "C", "C", "C", "C", "C", "C", "C", "C", "C", "C", "C", "C", "C", "C", "C", "C", "C", "C", "C", "C", "C", "C", "C", "C", "C", "C", "C", "C", "C", "C", "C", "C", "C", "C", "C", "C", "C", "C", "C", "C", "C", "C", "C", "C", "C", "C", "C", "C", "C", "C", "C", "C", "C", "C", "C", "C", "C", "C", "C", "C", "C", "C", "C", "C", "C", "C", "C", "C", "C", "C", "C", "C", "C", "C", "C", "C", "C", "C", "C", "C", "C", "C", "C", "C", "C", "C", "C", "C", "C", "C", "C", "C", "C", "C", "C", "C", "C", "C", "C", "C", "C", "C", "C", "C", "C", "C", "C", "C", "C", "C", "C", "C", "C", "C", "Pt", "Pt", "Pt", "Ge", "Pt", "Ge", "Ge", "Ge", "Pt", "Pt", "Pt", "Pt", "Ge", "Ge", "Ge", "Ge", "Pt", "Pt", "Pt", "Pt", "Ge", "Ge", "Ge", "Ge", "Pt", "Pt", "Pt", "Pt", "Ge", "Ge", "Ge", "Ge", "Pt", "Pt", "Pt", "Pt", "Ge", "Ge", "Ge", "Ge"], "cartesian_positions_angstrom": [[-0.025, 4.315, -15.377], [3.622, 4.364, -15.257], [1.756, 1.388, -15.253], [5.651, 1.288, -15.223], [0.005, 2.324, -13.587], [-1.962, 5.526, -14.032], [1.806, 5.444, -13.781], [-0.16, 4.533, -12.677], [3.766, 2.187, -12.472], [1.697, 0.904, -12.44], [5.866, 0.95, -12.432], [3.807, 4.618, -12.445], [-0.006, 4.365, -10.622], [1.28, 2.133, -10.538], [5.066, 0.042, -10.54], [2.567, 4.363, -10.533], [2.489, 0.036, -10.538], [6.271, 2.13, -10.536], [4.988, 4.363, -10.532], [3.776, 2.179, -10.488], [3.775, 6.539, -10.412], [1.273, 5.099, -10.154], [-0.003, 2.89, -10.163], [-1.278, 5.097, -10.129], [2.519, 2.904, -10.08], [3.775, 0.729, -10.073], [5.031, 2.903, -10.076], [6.297, 0.724, -9.964], [1.256, 0.725, -9.969], [3.775, 5.087, -9.971], [1.268, 5.09, -8.518], [-0.004, 2.898, -8.52], [-1.269, 5.094, -8.513], [2.512, 2.912, -8.491], [3.776, 0.723, -8.495], [5.039, 2.907, -8.494], [6.299, 0.725, -8.433], [1.251, 0.725, -8.435], [3.773, 5.095, -8.435], [1.252, 3.636, -8.008], [0.0, 5.811, -8.005], [-1.26, 3.639, -8.005], [3.776, 3.633, -7.972], [5.032, 1.454, -7.966], [2.517, 1.456, -7.972], [-2.518, 5.812, -7.951], [-0.001, 1.459, -7.952], [2.512, 5.814, -7.951], [1.257, 3.633, -6.442], [0.001, 5.811, -6.44], [-1.256, 3.638, -6.44], [3.777, 3.629, -6.427], [5.032, 1.454, -6.422], [2.521, 1.458, -6.427], [-2.513, 5.811, -6.416], [0.001, 1.459, -6.418], [2.513, 5.815, -6.417], [0.001, 4.36, -5.929], [5.036, 4.358, -5.908], [2.515, 4.36, -5.916], [-1.259, 2.186, -5.918], [1.259, 2.183, -5.912], [1.254, 6.539, -5.91], [2.521, 0.001, -5.916], [7.554, 0.001, -5.904], [3.776, 2.18, -5.905], [0.002, 4.36, -4.382], [-2.517, 4.361, -4.364], [2.514, 4.36, -4.372], [-1.26, 2.182, -4.375], [5.034, -0.001, -4.368], [1.257, 2.185, -4.368], [2.518, -0.002, -4.373], [3.776, 2.18, -4.363], [0.001, 0.0, -4.366], [5.037, 2.908, -3.853], [3.773, 5.087, -3.854], [6.294, 0.729, -3.854], [-0.004, 2.912, -3.855], [-1.254, 5.086, -3.857], [1.26, 0.73, -3.855], [2.516, 2.909, -3.852], [1.255, 5.086, -3.856], [3.774, 0.725, -3.853], [5.036, 2.907, -2.313], [3.777, 5.088, -2.313], [6.294, 0.727, -2.313], [0.0, 2.907, -2.313], [-1.259, 5.088, -2.313], [1.259, 0.727, -2.313], [2.518, 2.907, -2.313], [1.259, 5.088, -2.313], [3.777, 0.727, -2.313], [-1.259, 3.634, -1.799], [-2.518, 5.814, -1.799], [0.0, 1.454, -1.799], [1.259, 3.634, -1.799], [0.0, 5.814, -1.799], [2.518, 1.454, -1.799], [3.777, 3.634, -1.799], [2.518, 5.814, -1.799], [5.036, 1.454, -1.799], [-1.259, 3.634, -0.257], [-2.518, 5.814, -0.257], [0.0, 1.454, -0.257], [1.259, 3.634, -0.257], [0.0, 5.814, -0.257], [2.518, 1.454, -0.257], [3.777, 3.634, -0.257], [2.518, 5.814, -0.257], [5.036, 1.454, -0.257], [0.0, 4.361, 0.257], [-1.259, 6.541, 0.257], [1.259, 2.18, 0.257], [2.518, 4.361, 0.257], [1.259, 6.541, 0.257], [3.777, 2.18, 0.257], [5.036, 4.361, 0.257], [0.0, 0.0, 0.257], [-1.259, 2.18, 0.257], [0.0, 4.361, 1.799], [-1.259, 6.541, 1.799], [1.259, 2.18, 1.799], [2.518, 4.361, 1.799], [1.259, 6.541, 1.799], [3.777, 2.18, 1.799], [5.036, 4.361, 1.799], [0.0, 0.0, 1.799], [-1.259, 2.18, 1.799], [1.259, 5.088, 2.313], [3.777, 0.727, 2.313], [2.518, 2.907, 2.313], [3.777, 5.088, 2.313], [6.294, 0.727, 2.313], [5.036, 2.907, 2.313], [-1.259, 5.088, 2.313], [1.259, 0.727, 2.313], [0.0, 2.907, 2.313], [1.257, 5.083, 3.854], [3.775, 0.727, 3.855], [2.514, 2.908, 3.856], [3.776, 5.087, 3.852], [6.299, 0.726, 3.856], [5.038, 2.908, 3.855], [-1.259, 5.083, 3.856], [1.256, 0.729, 3.855], [0.0, 2.905, 3.864], [2.51, 1.457, 4.359], [-2.521, 5.814, 4.364], [5.043, 1.456, 4.358], [-0.001, 5.808, 4.359], [2.518, 5.811, 4.365], [3.775, 3.636, 4.366], [0.001, 1.456, 4.379], [1.255, 3.632, 4.379], [-1.255, 3.631, 4.379], [2.518, 1.458, 5.893], [5.037, 1.452, 5.893], [-2.521, 5.806, 5.909], [-0.003, 5.811, 5.893], [2.522, 5.812, 5.907], [3.775, 3.636, 5.91], [-0.004, 1.457, 5.943], [1.253, 3.627, 5.945], [-1.249, 3.631, 5.943], [5.03, -0.002, 6.37], [2.519, 0.004, 6.37], [3.779, 2.176, 6.374], [5.044, 4.351, 6.431], [0.001, 0.004, 6.43], [2.51, 4.358, 6.428], [-1.27, 2.176, 6.453], [1.265, 2.172, 6.452], [0.002, 4.371, 6.459], [1.256, 6.546, 7.903], [2.521, 0.005, 7.901], [3.776, 2.175, 7.911], [5.034, 4.363, 8.015], [3.779, 6.533, 8.008], [2.521, 4.364, 8.016], [6.278, 2.17, 8.081], [1.276, 2.171, 8.084], [0.002, 4.38, 8.1], [3.777, 0.726, 8.355], [3.778, 5.086, 8.426], [6.268, 0.685, 8.471], [-1.28, 5.14, 8.474], [1.288, 0.687, 8.474], [2.568, 2.904, 8.466], [1.282, 5.139, 8.473], [4.984, 2.902, 8.473], [0.001, 2.906, 8.561], [-1.687, 6.334, 10.366], [3.799, 2.648, 10.382], [1.694, 6.331, 10.375], [3.784, 5.08, 10.411], [-0.047, 2.758, 10.624], [-0.01, 4.966, 11.562], [1.859, 1.802, 11.792], [5.654, 1.772, 11.891], [3.723, 2.9, 13.2], [-1.854, 5.973, 13.174], [1.822, 5.971, 13.179], [-0.002, 2.969, 13.319], [-0.004, 0.637, 14.209], [-1.938, 3.93, 14.604], [1.899, 3.94, 14.651], [3.756, 0.67, 14.325], [-0.027, 2.644, 15.985], [-1.924, 6.289, 15.9], [3.763, 2.717, 15.946], [1.91, 6.316, 15.899], [1.886, 1.759, 17.44], [-0.021, 5.004, 16.994], [3.756, 5.026, 17.069], [5.649, 1.76, 17.461], [0.009, 3.063, 18.661], [-1.897, 5.938, 18.6], [3.79, 3.038, 18.662], [1.82, 5.914, 18.598], [-0.029, 0.679, 19.753], [-1.895, 3.97, 20.247], [1.881, 3.953, 20.212], [3.764, 0.674, 19.829], [0.008, 2.636, 21.354], [-1.942, 6.338, 21.277], [3.738, 2.68, 21.362], [1.925, 6.29, 21.313], [1.858, 1.8, 23.071], [-0.005, 5.047, 22.533], [3.715, 5.033, 22.699], [5.647, 1.755, 22.953]]}}], "notes_on_the_results": {"notes": ["the search could add or remove atoms at the chemical potentials given, as if from a reservoir, and the interface energy includes what that gained; had the two crystals been their only source, with pure elements left over, the same cells would give 4.29 J/m², or less if those elements reacted in turn"]}, "run_times": ["structure search with the learned potential PET-MAD (232 atoms): 1,247 s on 16 vCPUs (AMD EPYC).", "r²SCAN relaxation in our DFT code (232 atoms): 737 s on 16 vCPUs (Intel Xeon).", "r²SCAN single point in our DFT code (232 atoms): 858 s on 16 vCPUs (Intel Xeon)."]}